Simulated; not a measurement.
{"formula": "Ag2AlAsSe4", "space_group": "I-4", "property": "dielectric response", "method": {"name": "r²SCAN perturbation theory for the field, and r²SCAN+rVV10 finite displacements for the vibrations, at 0 K", "program": "dft", "known_error": "In our tests against measurements, in r²SCAN, electronic permittivities over 5, in transition metals' compounds, were typically 16% too high (12 crystals)."}, "notes": ["In our tests on crystals that have gaps under 1.5 eV and no Pb or Bi, the electronic permittivity was up to 40% off.", "The indices and the reflectance, at normal incidence, hold well below the gap and above the vibrations, and the polarisability is by Clausius and Mossotti's relation. A single permittivity is a mean over directions, and the single index and the reflectance follow from the mean electronic permittivity. The principal indices are listed lowest first, and the birefringence is their spread.", "Tensors have x along a and y in the plane of a and b, and a Born tensor is that of the atom at its site's listed position, with a row for each direction of the field. An element's sites are numbered in the structure's order.", "The listed frequencies are harmonic, at Γ and transverse, with each degenerate set given once, and a negative one is imaginary. Stability away from Γ wasn't calculated.", "The remaining notes are on the crystal's structure and ground state.", "r²SCAN+rVV10 puts Cu's and Ag's filled d levels too high, so such a compound's gap is typically 0.6 to 1.1 eV too narrow, and can close."], "caution": "Some of these results are doubtful; see the notes after them.", "structure": {"cell": {"a": 6.054, "c": 11.308}, "sites": [["Ag", "2a", 0, 0, 0], ["Ag", "2c", 0, 0.5, 0.25], ["Al", "2b", 0, 0, 0.5], ["As", "2d", 0, 0.5, 0.75], ["Se", "8g", 0.2304, 0.2342, 0.618]], "relaxed_in": "r²SCAN+rVV10", "starting_structure": "a calculated one from the Alexandria database"}, "values": {"static_permittivity": null, "electronic_permittivity": 8.98, "ionic_permittivity": null, "refractive_index": 3.0, "principal_refractive_indices": [2.974, 3.007, 3.007], "birefringence": 0.033, "reflectance_below_the_gap": 0.25, "electronic_polarisability_Å3_per_formula_unit": 35.9, "static_permittivity_tensor": null, "electronic_permittivity_tensor": [[9.04, 0, 0], [0, 9.04, 0], [0, 0, 8.84]], "born_charges_e": [{"site": "Ag1", "mean": 1.21, "tensor": [[1.26, 0.03, 0], [-0.03, 1.26, 0], [0, 0, 1.11]]}, {"site": "Ag2", "mean": 1.12, "tensor": [[1.32, 0.08, 0], [-0.08, 1.32, 0], [0, 0, 0.73]]}, {"site": "Al", "mean": 2.68, "tensor": [[2.29, -1.23, 0], [1.23, 2.29, 0], [0, 0, 3.44]]}, {"site": "As", "mean": 2.87, "tensor": [[2.83, -0.06, 0], [0.06, 2.83, 0], [0, 0, 2.96]]}, {"site": "Se", "mean": -1.97, "tensor": [[-1.51, 0.78, 0.57], [0.19, -2.34, -1.53], [0.19, -1.32, -2.06]]}], "infrared_active_frequencies_cm-1": [-14, 47, 51, 67, 128, 141, 148, 152, 170, 170, 328, 338], "permittivity_that_each_adds": null, "other_optical_frequencies_cm-1": [147, 161, 200], "highest_polar_longitudinal_frequency_cm-1": 352}, "ground_state": {"method": "r²SCAN+rVV10", "program": "dft", "energy_above_hull_meV_per_atom": 127, "magnetic_order": "none"}, "notes_on_the_results": {"notes": ["The least direct gap is only 1.31 eV in r²SCAN+rVV10, whose gaps are usually too narrow, so the electronic permittivity and the figures that grow with it may be too large. In our tests r²SCAN's ε∞ was 7% above measurement in GaAs, but 29% in Cu₂O, whose band edge has d states.", "The static permittivity is too unsure to count as a result. A polar vibration, at 14i cm⁻¹, is too near zero to tell whether the crystal would distort, since for such a vibration a real frequency under 20 cm⁻¹ can't be told from an imaginary one. From the electrons and the real vibrations alone, the static permittivity would be 14.1 in the plane of a and b and 14.3 along c, with a mean of 14.2. That leaves out a polar vibration that came out imaginary or at zero, so a real crystal's value may be far higher for a field along that vibration's dipole.", "The lowest optical vibration's kinetic energy is 57% Ag and 39% Se, and the highest one's 83% Al and 16% Se.", "By site, the lowest vibration's kinetic energy is 39% Se, 32% Ag1 and 25% Ag2."]}, "run_times": {"this_property": ["r²SCAN+rVV10 finite-difference Γ-point phonons with their ground state, 2 runs (8 atoms): 3.5 min (5×5×5 k-mesh) and 6.6 min (432 k-points) on 16 vCPUs (Intel Xeon).", "r²SCAN DFPT permittivity and Born charges with their ground state (8 atoms, 5×5×5 k-mesh, further k-points of its own for the field's response): 25 s on 16 vCPUs (AMD EPYC).", "Together these used 2.8 vCPU-hours."]}}